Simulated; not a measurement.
{"formula": "MgCd2Se2S", "space_group": "Cmc2_1", "property": "Raman spectrum", "method": {"name": "harmonic modes at Γ, from force constants by displacements in r²SCAN+rVV10, and Born charges and Raman tensors by perturbation theory in r²SCAN, with Placzek's formula for a powder's areas at 532 nm and 300 K, off resonance", "program": "The DFT code, with our own scripts for the modes, their symmetries and their areas", "known_error": "In our tests on 40 insulators, half of 110 measured Raman lines were met within 1.4%, and nine in ten within 7%; the line of largest area was the one that is measured strongest in 8 of 10 crystals (whose spectra we took from memory), and no efficiency was set against a measured one."}, "notes": ["Strongest means of largest area. Widths aren't calculated, and a narrow line may stand taller.", "Only a few kinds of bond are examined in naming a mode's motion, so it may also stretch others.", "The remaining notes are on the crystal's structure and ground state.", "The gap in r²SCAN+rVV10 is typically 20 to 30% too narrow, by our tests."], "caution": "Some of these results are doubtful; see the notes after them.", "values": {"lines_allowed_by_symmetry": 33, "strongest_line_cm-1": 148, "strongest_line_percent_of_area": 18, "strongest_line_efficiency_1e-9_per_cm_per_sr": 69, "total_efficiency_1e-9_per_cm_per_sr": 370, "lines": [{"frequency_cm-1": 39, "symmetry": "A1", "area_percent_of_strongest": null, "kinetic_energy_and_motion": "Cd 62%, Se 32%"}, {"frequency_cm-1": 40, "symmetry": "A2", "area_percent_of_strongest": null, "kinetic_energy_and_motion": "Cd 63%, Se 29%"}, {"frequency_cm-1": 56, "symmetry": "B1", "area_percent_of_strongest": "<1", "kinetic_energy_and_motion": "Cd 75%, Se 25%"}, {"frequency_cm-1": 58, "symmetry": "A2", "area_percent_of_strongest": 5, "kinetic_energy_and_motion": "Cd 76%, Se 20%"}, {"frequency_cm-1": 69, "symmetry": "B2", "area_percent_of_strongest": 22, "kinetic_energy_and_motion": "Cd 69%, Se 18%"}, {"frequency_cm-1": 71, "symmetry": "A2", "area_percent_of_strongest": 59, "kinetic_energy_and_motion": "Cd 55%, Se 38%"}, {"frequency_cm-1": 73, "symmetry": "A1", "area_percent_of_strongest": 87, "kinetic_energy_and_motion": "Cd 68%, Se 18%"}, {"frequency_cm-1": 78, "symmetry": "B2", "area_percent_of_strongest": 10, "kinetic_energy_and_motion": "Cd 58%, Se 29%"}, {"frequency_cm-1": 79, "symmetry": "B1", "area_percent_of_strongest": 16, "kinetic_energy_and_motion": "Cd 70%, Se 23%"}, {"frequency_cm-1": 112, "symmetry": "A1", "area_percent_of_strongest": 93, "kinetic_energy_and_motion": "S 41%, Mg 37%, Cd 22%"}, {"frequency_cm-1": 142, "symmetry": "A2", "area_percent_of_strongest": 15, "kinetic_energy_and_motion": "Cd 46%, Se 45%"}, {"frequency_cm-1": 142, "symmetry": "B1", "area_percent_of_strongest": 6, "kinetic_energy_and_motion": "Cd 49%, Se 40%"}, {"frequency_cm-1": 148, "symmetry": "A1", "area_percent_of_strongest": 100, "kinetic_energy_and_motion": "Se 57%, Cd 35%"}, {"frequency_cm-1": 151, "symmetry": "B2", "area_percent_of_strongest": 16, "kinetic_energy_and_motion": "Cd 61%, Se 20%"}, {"frequency_cm-1": 170, "symmetry": "B1", "area_percent_of_strongest": 3, "kinetic_energy_and_motion": "Se 77%, Cd 23%"}, {"frequency_cm-1": 173, "symmetry": "A1", "area_percent_of_strongest": 7, "kinetic_energy_and_motion": "Se 65%, Cd 29%"}, {"frequency_cm-1": 175, "symmetry": "A2", "area_percent_of_strongest": 7, "kinetic_energy_and_motion": "Se 76%, Cd 23%"}, {"frequency_cm-1": 177, "symmetry": "B2", "area_percent_of_strongest": 3, "kinetic_energy_and_motion": "Se 78%"}, {"frequency_cm-1": 179, "symmetry": "B2", "area_percent_of_strongest": 4, "kinetic_energy_and_motion": "Se 68%, Cd 27%"}, {"frequency_cm-1": 181, "symmetry": "A2", "area_percent_of_strongest": 2, "kinetic_energy_and_motion": "Se 74%, Cd 25%"}, {"frequency_cm-1": 185, "symmetry": "B1", "area_percent_of_strongest": 5, "kinetic_energy_and_motion": "Se 76%, Cd 23%"}, {"frequency_cm-1": 186, "symmetry": "A1", "area_percent_of_strongest": 15, "kinetic_energy_and_motion": "Se 74%, Cd 24%"}, {"frequency_cm-1": 206, "symmetry": "B2", "area_percent_of_strongest": "<1", "kinetic_energy_and_motion": "S 33%, Se 31%, Mg 20%"}, {"frequency_cm-1": 230, "symmetry": "B2", "area_percent_of_strongest": "<1", "kinetic_energy_and_motion": "S 47%, Mg 29%, Se 17%"}, {"frequency_cm-1": 243, "symmetry": "A1", "area_percent_of_strongest": 14, "kinetic_energy_and_motion": "S 53%, Mg 24%"}, {"frequency_cm-1": 257, "symmetry": "A2", "area_percent_of_strongest": 1, "kinetic_energy_and_motion": "S 81%; stretches Cd–S"}, {"frequency_cm-1": 264, "symmetry": "B1", "area_percent_of_strongest": "<1", "kinetic_energy_and_motion": "S 80%; stretches Cd–S"}, {"frequency_cm-1": 278, "symmetry": "B1", "area_percent_of_strongest": 2, "kinetic_energy_and_motion": "Mg 77%, Se 15%"}, {"frequency_cm-1": 280, "symmetry": "A2", "area_percent_of_strongest": "<1", "kinetic_energy_and_motion": "Mg 73%, Se 18%"}, {"frequency_cm-1": 305, "symmetry": "A1", "area_percent_of_strongest": 46, "kinetic_energy_and_motion": "Mg 60%, S 34%; stretches Mg–S"}, {"frequency_cm-1": 330, "symmetry": "B2", "area_percent_of_strongest": "<1", "kinetic_energy_and_motion": "Mg 51%, S 47%; stretches Mg–S"}, {"frequency_cm-1": 339, "symmetry": "B2", "area_percent_of_strongest": "<1", "kinetic_energy_and_motion": "Mg 64%, S 36%; stretches Mg–S"}, {"frequency_cm-1": 352, "symmetry": "A1", "area_percent_of_strongest": 1, "kinetic_energy_and_motion": "Mg 52%, S 48%; stretches Mg–S"}], "optical_modes_by_where_symmetry_allows_them": {"Raman": "8A2", "Raman and infrared": "9A1 + 7B1 + 9B2"}, "mean_electronic_permittivity": 5.25}, "structure": {"cell": {"a": 12.679, "b": 7.286, "c": 6.844}, "sites": [["Mg", "4a", 0, 0.153, 0], ["Cd", "8b", 0.1608, 0.3266, 0.4818], ["Se", "8b", 0.1607, 0.327, 0.869], ["S", "4a", 0, 0.1538, 0.3571]], "relaxed_in": "r²SCAN+rVV10", "starting_structure": "a calculated one from the Alexandria database"}, "ground_state": {"method": "r²SCAN+rVV10", "program": "dft", "energy_above_hull_meV_per_atom": 42, "magnetic_order": "none"}, "notes_on_the_results": {"notes": ["Its lines under 50 cm⁻¹ aren't counted among the strongest, in the shares or in the efficiencies. They lie close to the laser's own line, and their areas go nearly as the inverse square of an unsure frequency. As calculated, and in percent of the strongest line above 50 cm⁻¹, those areas are 35 at 39 and 17 at 40 cm⁻¹.", "The line at 112 cm⁻¹ is 93% as strong as the strongest, so a small error could make them change places.", "In the vibration at 148 cm⁻¹, with the largest move of an atom taken as 0.1 Å, the first-order changes of length include +0.04 to +0.05 Å for Mg–S (2.44 Å long), +0.06 Å for Cd–S (2.54 Å long), +0.05 Å for Mg–Se (2.56 Å long) and −0.08 to −0.02 Å for Cd–Se (2.64 to 2.65 Å long).", "With a least direct gap of only 1.96 eV in r²SCAN+rVV10, the Raman strengths are rough, and in our test a gap of 1.2 eV gave ZnO the wrong strongest line. They grow fast as a gap narrows, so any error in the gap shows in them, and a laser of 2.33 eV that is near the real gap, or above it, gives other strengths, by resonance.", "Polar modes are given at their transverse frequencies, with only the Raman area that is scattered within about 15 cm⁻¹ of those. Their longitudinal and oblique waves scatter at other frequencies, up to 373 cm⁻¹, and are left out of the lines, the total and the shares.", "A separate calculation of its harmonic spectrum, by frozen waves, found no imaginary mode at its own wavevectors."]}, "run_times": {"this_property": ["r²SCAN+rVV10 finite-difference Γ-point phonons with their ground state (12 atoms, 60 k-points): 2.2 min on 16 vCPUs (AMD EPYC).", "r²SCAN DFPT permittivity and Born charges with their ground state (12 atoms, 60 k-points, 5×5×5 k-mesh for the density and further k-points of its own for the field's response): 70 s on 16 vCPUs (AMD EPYC).", "r²SCAN DFPT Raman tensors and χ⁽²⁾ with their ground state (12 atoms, 4×4×4 k-mesh, 150-point k-mesh for the density and further k-points of its own for the field's response): 4.0 min on 16 vCPUs (AMD EPYC).", "Together these used 2.0 vCPU-hours."]}}